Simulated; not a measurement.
{"material": "amorphous Si₀.₇Ta₀.₃O₁.₃₁N₀.₅₆ on GaN", "family": "amorphous insulators on GaN and silicon carbide", "design": {"channel": "GaN", "host": "Si", "guest": "Ta", "share": 0.3, "nitrogen": 0.3}, "what": "one cell of amorphous Si₀.₇Ta₀.₃O₁.₃₁N₀.₅₆", "formula": "Ta12N22O53Si28", "method": "Quenched from the melt with the learned potential PET-MAD, which also gave the vibrations, and relaxed with its cell in r²SCAN (our DFT code). The gap with vibrations is from one snapshot, so its difference from the gap at rest is noisy. A gap is at Γ. It passes over one filled level for every 20 anions, and up to as many empty ones that are spread over fewer than ten atoms. The optical permittivity is from r²SCAN in VASP.", "check_against_measurements": {"summary": "Barriers for holes were compared with 18 photoemission values from three groups, mostly of simple oxides on GaN. A change of insulator within one group's values was 0.63 eV off, against 1.03 eV for predicting no change, but among the metal oxides alone it was hardly better than predicting no change. Barriers for electrons failed the same check (1.6 eV off, no better than no change), and oxynitrides, the interface's own dipole and the other properties are unchecked.", "properties": {"barrier for holes": {"bar": "missed, with an error in a change of 0.63 eV, where 0.5 was allowed and predicting no change gives 1.03", "least_change_taken_as_resolved": "0.65 eV"}}, "failed": {"barrier for electrons": "an error in a change of 1.63 eV, against a bar of 0.50 and 1.60 for predicting no change"}}, "known_limit": "Against 12 measured cases on GaN and SiC, ten of this method's conduction edges were within about 0.8 eV, as often high as low. MgO's was about 3 eV too low, and that of an oxide of Al and Ti 1.5 eV too high. So a change in the barrier for electrons between insulators was no better than predicting none.", "caveats": ["By our own rule, a cell is partly crystallised if its cations' strongest Bragg peak is over half a perfect crystal's. Glassy ones have 0.15 to 0.4 of it, and some lie between.", "The hybrid's gaps of these glasses can miss those of real films by about 2 eV either way. Silica's is 9.9 eV against a measured 8.9 (Afanas'ev and Stesmans, 2000), and MgO's barriers on GaN are 2.3 eV for holes and 0.1 for electrons, against a measured 1.2 and 2.8 (Supardan and colleagues, 2019)."], "quench_ps": 13.8, "partly_crystallised": false, "density_g_cm3": 3.979, "optical_permittivity_zz": 3.134, "gap_ev": {"r2scan": 3.484, "hse06": 4.44, "dielectric_dependent_pbe0": 5.797, "dielectric_dependent_pbe0_with_vibrations": 5.71}, "cations": {"Si": {"anions_around": 3.964, "median_bond_angstrom": 1.654}, "Ta": {"anions_around": 5.0, "median_bond_angstrom": 1.954}}, "largest_force_left_ev_angstrom": 0.052, "structure_from_learned_potential": {"lattice_angstrom": [[11.99, 0.0, 0.0], [0.0, 11.99, 0.0], [0.0, 0.0, 11.99]], "sites_fractional": [["O", 0.6807, 0.8546, 0.9853], ["O", 0.7413, 0.4318, 0.283], ["O", 0.4401, 0.7752, 0.9068], ["N", 0.9499, 0.5475, 0.8241], ["Si", 0.8412, 0.1341, 0.4179], ["O", 0.5018, 0.9764, 0.6808], ["O", 0.239, 0.0657, 0.1935], ["Si", 0.9542, 0.9569, 0.0953], ["Ta", 0.778, 0.4849, 0.1379], ["Si", 0.3374, 0.6762, 0.5049], ["N", 0.0157, 0.3426, 0.7198], ["Si", 0.114, 0.8803, 0.7475], ["Si", 0.0216, 0.1845, 0.0213], ["O", 0.1712, 0.5065, 0.3866], ["Si", 0.0889, 0.1615, 0.4175], ["O", 0.8886, 0.5705, 0.4119], ["Si", 0.7234, 0.4913, 0.6136], ["Ta", 0.2969, 0.7739, 0.9084], ["Si", 0.2343, 0.4894, 0.8889], ["Si", 0.8217, 0.6638, 0.4868], ["O", 0.6627, 0.4217, 0.5155], ["N", 0.1446, 0.6249, 0.218], ["O", 0.5915, 0.0553, 0.8678], ["O", 0.0915, 0.9266, 0.6192], ["Si", 0.1898, 0.0045, 0.0857], ["Ta", 0.0655, 0.6926, 0.5887], ["O", 0.4907, 0.3432, 0.4218], ["N", 0.847, 0.8787, 0.125], ["O", 0.7727, 0.7466, 0.3905], ["N", 0.5592, 0.2824, 0.8858], ["O", 0.2278, 0.6984, 0.5836], ["Si", 0.1582, 0.0271, 0.5463], ["O", 0.8649, 0.1223, 0.5522], ["O", 0.6622, 0.4596, 0.7291], ["O", 0.906, 0.7222, 0.5741], ["O", 0.9948, 0.4187, 0.2733], ["Ta", 0.229, 0.0632, 0.8687], ["Si", 0.6848, 0.997, 0.2839], ["N", 0.1274, 0.1719, 0.5567], ["O", 0.5603, 0.0374, 0.3237], ["O", 0.9111, 0.4786, 0.051], ["N", 0.9263, 0.1105, 0.7686], ["O", 0.2566, 0.6237, 0.8632], ["N", 0.3419, 0.4912, 0.2196], ["Si", 0.7093, 0.9213, 0.0984], ["O", 0.719, 0.6174, 0.5635], ["O", 0.8224, 0.7251, 0.8521], ["O", 0.5304, 0.4811, 0.8924], ["N", 0.1876, 0.1772, 0.7713], ["N", 0.0101, 0.6747, 0.9817], ["O", 0.2689, 0.2904, 0.1297], ["Ta", 0.1676, 0.2928, 0.675], ["Si", 0.5602, 0.3943, 0.79], ["O", 0.7034, 0.0661, 0.6834], ["O", 0.4735, 0.3661, 0.0924], ["Ta", 0.0359, 0.5697, 0.3344], ["N", 0.1558, 0.238, 0.3142], ["O", 0.2743, 0.944, 0.997], ["N", 0.0803, 0.9664, 0.8511], ["O", 0.971, 0.2667, 0.9241], ["Si", 0.9341, 0.2513, 0.793], ["Si", 0.3425, 0.4064, 0.1135], ["O", 0.8537, 0.4664, 0.6293], ["Si", 0.9976, 0.5297, 0.9588], ["O", 0.0031, 0.2453, 0.1395], ["O", 0.2343, 0.4161, 0.775], ["N", 0.0824, 0.9102, 0.1226], ["O", 0.0549, 0.5419, 0.6238], ["N", 0.2937, 0.9938, 0.5599], ["N", 0.2611, 0.879, 0.772], ["O", 0.318, 0.4499, 0.9859], ["O", 0.3992, 0.5576, 0.5411], ["O", 0.6751, 0.4162, 0.0459], ["Si", 0.2591, 0.5681, 0.2916], ["Si", 0.8179, 0.1344, 0.6767], ["Si", 0.2632, 0.1976, 0.2283], ["Ta", 0.0914, 0.7338, 0.1126], ["N", 0.6695, 0.0467, 0.1429], ["O", 0.4878, 0.1394, 0.0466], ["Si", 0.6148, 0.9914, 0.7516], ["Ta", 0.3722, 0.8969, 0.6421], ["O", 0.234, 0.7454, 0.056], ["Si", 0.9508, 0.0173, 0.8693], ["O", 0.2829, 0.3429, 0.56], ["Si", 0.9651, 0.4738, 0.7031], ["O", 0.392, 0.1811, 0.269], ["N", 0.7982, 0.0208, 0.3537], ["O", 0.9571, 0.7049, 0.2301], ["Si", 0.5043, 0.1494, 0.9122], ["Ta", 0.5294, 0.1386, 0.1993], ["O", 0.3834, 0.1146, 0.8625], ["Si", 0.9557, 0.6919, 0.8437], ["O", 0.1153, 0.4684, 0.9566], ["N", 0.9379, 0.0664, 0.0091], ["O", 0.8086, 0.2635, 0.7305], ["O", 0.0671, 0.6972, 0.4323], ["O", 0.6081, 0.2634, 0.2408], ["O", 0.738, 0.2293, 0.4231], ["O", 0.109, 0.0243, 0.4172], ["Ta", 0.4189, 0.4043, 0.5464], ["O", 0.3162, 0.6655, 0.3727], ["O", 0.4782, 0.3649, 0.6856], ["O", 0.8519, 0.928, 0.866], ["Si", 0.0248, 0.2857, 0.2683], ["Si", 0.553, 0.3857, 0.9888], ["Si", 0.7524, 0.8386, 0.8701], ["N", 0.9589, 0.2032, 0.3685], ["N", 0.045, 0.7561, 0.7516], ["O", 0.6721, 0.86, 0.2261], ["Ta", 0.8055, 0.7493, 0.2363], ["O", 0.6662, 0.8676, 0.7719], ["N", 0.1509, 0.1215, 0.0025], ["N", 0.741, 0.6326, 0.1538], ["O", 0.4176, 0.7772, 0.5453], ["Ta", 0.6495, 0.3418, 0.376]]}, "structure_after_r2scan": {"lattice_angstrom": [[12.366, -0.194, 0.416], [-0.194, 11.742, -0.324], [0.416, -0.324, 11.85]], "sites_fractional": [["O", 0.6843, 0.8506, 0.984], ["O", 0.7458, 0.4396, 0.2814], ["O", 0.4323, 0.7902, 0.9197], ["N", 0.9631, 0.5414, 0.8372], ["Si", 0.8385, 0.1082, 0.4065], ["O", 0.5112, 0.9551, 0.6854], ["O", 0.2475, 0.0666, 0.1784], ["Si", 0.947, 0.9702, 0.0836], ["Ta", 0.7761, 0.5091, 0.1412], ["Si", 0.3241, 0.6759, 0.4888], ["N", 0.0181, 0.3373, 0.7067], ["Si", 0.1252, 0.8722, 0.7495], ["Si", 0.024, 0.1908, 0.013], ["O", 0.1748, 0.5003, 0.374], ["Si", 0.0937, 0.1293, 0.4126], ["O", 0.8873, 0.5683, 0.4149], ["Si", 0.74, 0.471, 0.6168], ["Ta", 0.2935, 0.7805, 0.9203], ["Si", 0.2329, 0.4856, 0.8847], ["Si", 0.822, 0.6604, 0.5004], ["O", 0.7276, 0.3783, 0.5126], ["N", 0.1092, 0.6189, 0.2184], ["O", 0.5825, 0.0512, 0.8735], ["O", 0.1075, 0.8974, 0.6118], ["Si", 0.1801, 0.0157, 0.0766], ["Ta", 0.0615, 0.7007, 0.5902], ["O", 0.5254, 0.3576, 0.4488], ["N", 0.8385, 0.8994, 0.1232], ["O", 0.7759, 0.754, 0.4227], ["N", 0.5525, 0.2905, 0.8857], ["O", 0.2202, 0.6948, 0.577], ["Si", 0.171, 0.0105, 0.5427], ["O", 0.8414, 0.1297, 0.5435], ["O", 0.6558, 0.4355, 0.717], ["O", 0.9042, 0.7169, 0.5902], ["O", 0.9913, 0.3881, 0.3082], ["Ta", 0.2324, 0.0754, 0.8593], ["Si", 0.6633, 0.9953, 0.29], ["N", 0.1239, 0.1507, 0.5535], ["O", 0.5525, 0.0541, 0.3411], ["O", 0.9145, 0.4797, 0.0654], ["N", 0.9273, 0.1061, 0.7516], ["O", 0.2628, 0.6223, 0.8752], ["N", 0.3181, 0.5272, 0.1728], ["Si", 0.7054, 0.9188, 0.1014], ["O", 0.7204, 0.5952, 0.5686], ["O", 0.8255, 0.7134, 0.858], ["O", 0.5352, 0.4969, 0.8939], ["N", 0.1977, 0.1895, 0.7669], ["N", 0.0037, 0.6822, 0.9958], ["O", 0.2756, 0.2938, 0.1357], ["Ta", 0.1688, 0.2886, 0.6621], ["Si", 0.5484, 0.3987, 0.7908], ["O", 0.705, 0.0588, 0.692], ["O", 0.4675, 0.3868, 0.09], ["Ta", 0.0341, 0.5472, 0.3471], ["N", 0.1539, 0.2231, 0.3167], ["O", 0.2609, 0.9499, 0.9822], ["N", 0.0862, 0.9818, 0.8335], ["O", 0.9805, 0.2717, 0.9176], ["Si", 0.9383, 0.2497, 0.7885], ["Si", 0.3366, 0.4123, 0.093], ["O", 0.8599, 0.4738, 0.6544], ["Si", 0.0036, 0.5313, 0.9712], ["O", 0.0051, 0.2409, 0.1416], ["O", 0.2222, 0.4263, 0.7583], ["N", 0.0689, 0.9306, 0.1138], ["O", 0.0543, 0.5442, 0.6187], ["N", 0.3009, 0.9987, 0.574], ["N", 0.2643, 0.8656, 0.7706], ["O", 0.3148, 0.4189, 0.957], ["O", 0.383, 0.5562, 0.5151], ["O", 0.67, 0.4475, 0.0458], ["Si", 0.2401, 0.5802, 0.273], ["Si", 0.8147, 0.1335, 0.6783], ["Si", 0.2672, 0.1986, 0.2289], ["Ta", 0.0746, 0.7478, 0.1277], ["N", 0.6568, 0.0459, 0.1514], ["O", 0.4872, 0.1478, 0.0533], ["Si", 0.6165, 0.9783, 0.7579], ["Ta", 0.3753, 0.8947, 0.6418], ["O", 0.2184, 0.7626, 0.0724], ["Si", 0.9544, 0.018, 0.8519], ["O", 0.2914, 0.3233, 0.5455], ["Si", 0.9747, 0.4727, 0.7072], ["O", 0.3852, 0.1856, 0.279], ["N", 0.7796, 0.9845, 0.3546], ["O", 0.961, 0.7838, 0.2541], ["Si", 0.5013, 0.1543, 0.9157], ["Ta", 0.5237, 0.1432, 0.2056], ["O", 0.3853, 0.1207, 0.8639], ["Si", 0.9567, 0.6886, 0.8569], ["O", 0.1193, 0.4741, 0.9674], ["N", 0.9389, 0.0736, 0.9928], ["O", 0.8127, 0.2626, 0.7456], ["O", 0.0629, 0.6909, 0.4335], ["O", 0.5974, 0.2763, 0.2394], ["O", 0.7574, 0.2053, 0.3629], ["O", 0.135, 0.9951, 0.4101], ["Ta", 0.415, 0.4098, 0.5506], ["O", 0.2983, 0.6783, 0.3576], ["O", 0.4564, 0.3928, 0.6977], ["O", 0.862, 0.9191, 0.8541], ["Si", 0.027, 0.2584, 0.276], ["Si", 0.5565, 0.4058, 0.9901], ["Si", 0.7595, 0.8312, 0.8665], ["N", 0.9679, 0.1506, 0.3587], ["N", 0.0459, 0.7535, 0.7636], ["O", 0.6588, 0.8576, 0.2272], ["Ta", 0.8127, 0.7997, 0.2725], ["O", 0.6753, 0.8582, 0.7734], ["N", 0.1517, 0.1334, 0.9974], ["N", 0.7726, 0.6601, 0.1834], ["O", 0.4087, 0.7767, 0.5295], ["Ta", 0.6736, 0.333, 0.3722]]}, "run_times": ["r²SCAN and HSE06 on the channel's crystal in our DFT code (4 atoms): 11 s on 16 vCPUs (Intel Xeon).", "melt, quench and vibrations of the glass with PET-MAD, 6 runs (115 atoms): 1,551 to 2,114 s each on 4 vCPUs (AMD EPYC).", "r²SCAN relaxation of the glass in our DFT code, 6 runs (115 atoms): 243 to 648 s each on 16 vCPUs (AMD EPYC, Intel Xeon).", "levels of the glass in our DFT code, once with HSE06 and twice with dielectric-dependent PBE0, 6 runs (115 atoms): 191 to 747 s each on 16 vCPUs (AMD EPYC, Intel Xeon).", "melt and quench of the insulator on the channel with PET-MAD, 10 runs (299 atoms): 1,146 to 1,755 s each on 16 vCPUs (AMD EPYC, Intel Xeon).", "r²SCAN relaxation of the stack in our DFT code, 10 runs (389 atoms): 468 to 1,079 s each on 16 vCPUs (AMD EPYC, Intel Xeon)."]}